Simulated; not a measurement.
{"formula": "Ce3FeAlS7", "space_group": "P6_3", "property": "a calculation that gave no result", "of": {"calculation": "an absorption spectrum", "settings": {"gap": "HSE06", "wavelength": 589, "thickness": 500}}, "method": {"name": "an absorption spectrum, for the crystal as relaxed in r²SCAN", "program": "dft"}, "notes": ["The remaining notes are on the crystal's structure and ground state.", "r²SCAN leaves the 4f electron of trivalent Ce at the Fermi level, which can make an insulator a metal. A partly filled 4f shell has several states in r²SCAN, and a calculation can end in one that is up to 0.1 eV per atom above the lowest.", "Beside the open 4f shell of trivalent Ce, Eu or Yb, the gap in r²SCAN usually opens at the 4f levels, and was 4 to 8 times too narrow in our tests on five oxides.", "r²SCAN can choose the wrong magnetic order, or give one to a crystal that really has none."], "caution": "The crystal's structure or ground state is in some doubt; see the notes after the results.", "structure": {"cell": {"a": 10.041, "c": 6.113}, "sites": [["Ce", "6c", 0.1444, 0.3741, 0], ["Fe", "2a", 0, 0, 0.3035], ["Al", "2b", "1/3", "2/3", 0.422], ["S", "2b", "1/3", "2/3", 0.7856], ["S", "6c", 0.0913, 0.2307, 0.5613], ["S", "6c", 0.0983, 0.5778, 0.2759]], "relaxed_in": "r²SCAN", "starting_structure": "a calculated one from the Materials Project"}, "ground_state": {"method": "r²SCAN", "program": "dft", "energy_above_hull_meV_per_atom": 0, "magnetic_order": "ferrimagnetic"}, "notes_on_the_results": {"notes": ["The electrons settled in another state when the spectrum was calculated.", "The remaining notes are on the crystal's structure and ground state.", "Its opposed Ce and Fe moments are equal, as in an antiferromagnet, and it counts as ferrimagnetic only because the cell that was calculated lacks the symmetry that relates their sites in the structure that is given.", "In its magnetic order, a distortion strains the crystal by up to 0.6% and shifts atoms by up to 0.05 Å, which is averaged out in the structure that is given."]}, "run_times": {"this_calculation": ["r²SCAN single point with independent-particle optics, with its SCF unconverged, 2 runs (24 atoms, 80 k-points, 182 empty bands, spin-polarised): 23 to 39 min each on 16 vCPUs (AMD EPYC).", "r²SCAN single point with independent-particle optics (24 atoms, 80 k-points, 182 empty bands, spin-polarised): 51 min on 32 vCPUs (AMD EPYC).", "Together these used 44 vCPU-hours."]}}